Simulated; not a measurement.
{"formula": "Ba3Te2O9", "space_group": "P6_3/mmc", "property": "point defect", "of": {"defect": "F on O's site", "site": ["O", "12k", 0.1634, 0.3268, 0.0911]}, "method": {"name": "HSE06 supercell at one k-point, with the atoms held where r²SCAN left them after a search in PBEsol, and corrected for its size", "program": "VASP 6.6.1, with our DFT code for the band gap and the permittivities, and pydefect 0.10.1 for the correction", "known_error": "Twenty donors' levels were 0.13 eV from measured ones on average, but the eight deeper than 0.1 eV were 0.3 off and the worst 1.2."}, "notes": ["Charges from +1 to −1 were calculated, in a supercell of 84 atoms whose images lie 10.2 Å apart. There, at one mean-value k-point, away from Γ, VASP relaxed nine defect structures with PBEsol, and then, with r²SCAN, the best at each charge that the defect held. A relaxation stops, often at its first step in the second functional, once it is predicted to gain under 4 meV more in the first or 8 meV in the second, and that gain is counted. One that runs out of steps may have up to 50 meV left. The size correction (after Kumagai and Oba) uses a static permittivity of 15.2 to 17.3 by axis. Of two sites it is on the one that is lowest at a charge of +1, by 0.01 eV in PBEsol. Its other charges were started only there, and on another site its levels may differ.", "VASP then ran HSE06 on three of the defect's structures and on the perfect cell, with the atoms held. Those are the states that were stable in r²SCAN or might become so, and the hybrid hasn't tested any other charge. The valence-band top is the perfect cell's highest level, moved by r²SCAN's step from its k-point to the true top, and the gap of 4.5 eV is HSE06's by our DFT code. These values leave out spin–orbit coupling, which hardly changes the ground state's gap.", "Only the nearest neighbours are listed, so longer bonds may be left out.", "The remaining notes are on the crystal's structure and ground state.", "The gap in r²SCAN is typically 20 to 30% too narrow, by our tests."], "caution": "Some of these results are doubtful; see the notes after them.", "values": {"host_band_gap_eV": 4.49, "stable_charges": [1, -1], "transition_levels": [{"charges": "+1/-1", "above_valence_band_eV": 2.78, "below_conduction_band_eV": 1.71}]}, "structure": {"cell": {"a": 5.88, "c": 14.359}, "sites": [["Ba", "2c", "1/3", "2/3", 0.25], ["Ba", "4f", "1/3", "2/3", 0.5608], ["Te", "4e", 0, 0, 0.1495], ["O", "6h", 0.8572, 0.7144, 0.25], ["O", "12k", 0.1634, 0.3268, 0.0911]], "relaxed_in": "r²SCAN", "starting_structure": "a measured one from the Crystallography Open Database"}, "ground_state": {"method": "r²SCAN", "program": "our DFT code", "energy_above_hull_meV_per_atom": 0, "magnetic_order": "none"}, "notes_on_the_results": {"notes": ["As the Fermi level rises through the gap, the defect's charge goes from +1 to −1. (+1/−1) lies 2.78 eV above the valence-band top and 1.71 eV below the conduction-band bottom. It takes more than one electron at once (negative U), and there the charge 0 lies 0.43 eV higher.", "Counting from the valence-band top, the study from r²SCAN's energies, in the same gap, has (+1/−1) at 2.81 eV.", "At a charge of +1, it has 1 Te at 1.99 Å, where O had 1 Te at 1.86 Å. At a charge of −1, it has 4 Ba at 2.50 to 2.94 Å, 1 Te at 2.60 Å and 4 O at 2.63 to 3.03 Å, where O had 1 Te at 1.86 Å, 3 Ba at 2.86 to 2.97 Å and 2 O at 3.10 Å, and lies 0.6 Å off the site.", "At a charge of −1, HSE06 leaves a force of 0.7 eV/Å, net of any in the perfect cell, on an atom, so that state might gain up to some tenths of an eV by relaxing.", "HSE06 often makes so wide a gap too narrow, by a few tenths of an eV or, in the widest, by over 2 eV, so levels may lie further from one edge or both than is given, and one just inside the true gap may be missed."]}, "run_times": {"this_property": ["Our DFT code, HSE06 single point with band energies (28 atoms, 32 k-points, bands at 1 k-point): 1.8 min on 16 vCPUs (AMD EPYC).", "Our DFT code, r²SCAN single point with band energies (28 atoms, 50 k-points, bands at 4 k-points): 19 s on 4 vCPUs (AMD EPYC).", "Our DFT code, r²SCAN DFPT Γ-point phonons, permittivity and Born charges with their ground state (28 atoms, 32 k-points, further k-points of its own for the field's response): 91 s on 16 vCPUs (AMD EPYC).", "pydefect, finite-size charge corrections, 10 runs: 2 to 5 s each on 4 vCPUs, summing to 26 s.", "Its runs, timed or not, include those on the perfect crystal, and the semilocal search for the defect's structures."]}}